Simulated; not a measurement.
{"formula": "Ga2AlSb3", "space_group": "I-4m2", "property": "point defect", "of": {"defect": "interstitial Sb"}, "method": {"name": "r²SCAN+rVV10 supercell at one k-point, searched from several starting structures in PBEsol, corrected for its size, and set against HSE06's band edges", "program": "VASP 6.6.1, with our DFT code for the band edges and the permittivity, and pydefect 0.10.1 for the correction", "known_error": "This sort of defect wasn't checked systematically, but donors' levels deeper than 0.1 eV were 0.4 eV from measured ones on average, and anion vacancies' 0.6 eV; formation energies were 0.5 eV off for Schottky and Frenkel pairs, nearly all in halides, and a like calculation of neutral oxygen vacancies was 0.8 eV off."}, "notes": ["Charges from +1 to −3 were calculated, in a supercell of 54 atoms whose images lie 13.0 Å apart. There, at one mean-value k-point, away from Γ, VASP relaxed 16 defect structures with PBEsol, and then, with r²SCAN+rVV10, the best at each charge that the defect held. A relaxation stops, often at its first step in the second functional, once it is predicted to gain under 4 meV more in the first or 8 meV in the second, and that gain is counted. One that runs out of steps may have up to 50 meV left. The size correction (after Kumagai and Oba) uses a static permittivity of 14.3 to 14.4 by axis.", "Each charge's spin was chosen at a k-point that splits degenerate levels, and in PBEsol unless another came close there, so a higher one may be the true one. Only its likeliest places were calculated, so a lower one may have been missed. Only the nearest neighbours are listed, so longer bonds may be left out.", "The remaining notes are on the crystal's structure and ground state.", "Without spin–orbit coupling, a narrow gap in r²SCAN+rVV10 of a compound of Sb, Te, Hg or Tl can be too wide as well as too narrow.", "With spin–orbit coupling a gap in r²SCAN+rVV10 is usually too narrow, so it needn't be nearer the real one than the gap without."], "caution": "Some of these results are doubtful; see the notes after them.", "structure": {"cell": {"a": 4.329, "c": 18.37}, "sites": [["Ga", "4e", 0, 0, 0.3328], ["Al", "2a", 0, 0, 0], ["Sb", "2c", 0, 0.5, 0.25], ["Sb", "4f", 0, 0.5, 0.584]], "relaxed_in": "r²SCAN+rVV10", "starting_structure": "a guess, made by putting other elements into another crystal's structure, and relaxing or resizing it with learned potentials"}, "values": {"host_band_gap_eV": 1.18, "stable_charges": null, "transition_levels": [{"charges": "+1/0", "above_valence_band_eV": null, "below_conduction_band_eV": null}, {"charges": "0/-1", "above_valence_band_eV": 0.77, "below_conduction_band_eV": 0.41}], "formation_energy_with_fermi_level_at_valence_band_top_eV": {"+1": 3.26, "0": 3.27, "-1": 4.04, "-2": 5.34, "-3": 6.58}, "formation_energy_with_fermi_level_in_mid_gap_eV": 3.27, "growth_for_these_energies": {"favours_the_defect": "most", "chemical_potentials_from_elements_at_0_K_eV": {"Sb": 0.0}, "in_equilibrium_with": ["elemental Sb"]}, "opposite_growth": {"chemical_potentials_from_elements_at_0_K_eV": {"Sb": -0.41}, "in_equilibrium_with": ["elemental Ga", "solid GaSb from the Materials Project"], "adds_to_formation_energy_eV": 0.41}, "unpaired_electrons": {"+1": 0, "0": 1, "-1": 0}, "capture_of_a_carrier": {"charge_before": -1, "captures": "hole", "zero_phonon_line_eV": 0.77, "relaxation_energy_eV": 0.11, "mean_phonon_energy_meV": 26, "huang_rhys_factor": 4.1, "classical_barrier_to_nonradiative_capture_eV": 1.02, "emission_peak_if_radiative_eV": 0.66, "emission_width_at_300_K_eV": 0.18}}, "ground_state": {"method": "r²SCAN+rVV10", "program": "our DFT code", "energy_above_hull_meV_per_atom": 3, "magnetic_order": "none"}, "notes_on_the_results": {"notes": ["Aligned by the mean electrostatic potential, HSE06's valence-band top lies 0.16 eV below r²SCAN+rVV10's, and its conduction-band bottom 0.19 eV above r²SCAN+rVV10's, whose gap is 0.83 eV with the supercell's settings. These values leave out spin–orbit coupling, which narrows the ground state's gap by 0.21 eV. Unless it is said below, a deep level stays put while those edges move, so its depth changes by that edge's shift.", "At a charge of −1, it has 2 Al at 2.50 to 2.76 Å, 1 Ga at 2.78 Å and 1 Sb at 2.88 Å, and one Sb atom has moved 1.5 Å away from it. At a charge of 0, with one unpaired electron and 54% of the atoms' spin on two Sb, it has 2 Al at 2.55 to 2.81 Å, 2 Sb at 2.82 to 3.09 Å and 1 Ga at 2.84 Å, and one Sb atom has moved 1.5 Å away from it. At a charge of +1, it has 3 Ga at 2.59 to 2.90 Å and 1 Sb at 2.76 Å, and one Sb atom has moved 1.6 Å away from it.", "At a charge of −3 it or the atoms near it can rearrange, but the best such structure that was found misses being stable by 0.18 eV where it comes nearest: it has 1 Ga at 2.55 Å, 2 Al at 2.72 to 2.78 Å and 1 Sb at 2.92 Å, and one Sb atom has moved 1.7 Å away from it.", "These energies put the crystal 3 meV per atom above its competing phases of other formulas, which is within the functional's error, so it is taken as level with them, which narrows the chemical potentials' range or fixes them.", "At a charge of −1 the defect can capture a hole from the valence-band top, which frees 0.77 eV. The atoms then move, by 1.8 amu^½ Å in mass-weighted distance, and give 0.11 eV to phonons, so the emission peaks at 0.66 eV. By the forces that set off that motion, the phonons' mean energy is 26 meV, and so the Huang–Rhys factor is 4.1. That makes the band 0.12 eV wide at half its height in the cold, and 0.18 eV at 300 K. The two states' parabolas cross 1.0 eV up, which is the classical barrier to capture without light. Any error in HSE06's gap passes into these energies. Stiff modes rule the phonons' mean energy, so the Huang–Rhys factor is a lower bound. In our tests in GaN, this method's emission peaks were 0.15 to 0.9 eV too low.", "A separate search, for the crystal's doping limits, found this defect lower, with a formation energy at the valence-band top of 2.99 eV at a charge of +3 and 3.03 eV at +2. So which charges are stable isn't settled, nor is any level or energy that this undercuts.", "These numbers aren't settled, and are only for information. The charges that came out stable are +1, 0 and −1. Counted from the valence-band top, the runs put the level (+1/0) at 0.01 eV."]}, "run_times": {"this_property": ["Our DFT code, r²SCAN single point, 2 runs (6 atoms): 6 s (64 k-points) and 9 s (243 k-points) on 4 vCPUs (AMD EPYC).", "Our DFT code, r²SCAN single point with band energies, 3 runs (6 atoms, 147 k-points): from 7 s (bands at 4 k-points) to 14 s (bands at 92 k-points) on 4 vCPUs (AMD EPYC), summing to 29 s.", "Our DFT code, HSE06 single point with band energies (6 atoms, 147 k-points, bands at 3 k-points): 72 s on 16 vCPUs (AMD EPYC).", "Our DFT code, r²SCAN DFPT Γ-point phonons, permittivity and Born charges with their ground state (6 atoms, 147 k-points, 1,176-point k-mesh for the density and further k-points of its own for the field's response): 53 s on 16 vCPUs (AMD EPYC).", "pydefect, finite-size charge corrections, 19 runs: 2 s each on 4 vCPUs (Intel Xeon), summing to 38 s.", "Its runs, timed or not, include those on the perfect crystal, and any on an element, but not those behind its hull of competing phases."]}}